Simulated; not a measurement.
{"formula": "C26H32N10NiS2", "space_group": "P-1", "property": "refractive index and optical absorption", "method": {"name": "r²SCAN+rVV10 by independent particles, moved to HSE06's gap, without excitons, local fields, phonons or spin–orbit coupling", "program": "dft", "known_error": "We have no test on magnets, and in our tests on 54 other crystals with direct gaps over 1.2 eV, it missed the refractive index measured below the gap by 3% on average."}, "notes": ["In a magnet one shift for all transitions is crude, and those within an ion's own shell, which colour many such crystals, are missing.", "HSE06 can open a false gap in a magnetic chalcogenide, pnictide or intermetallic compound of V, Cr, Fe, Co or Ni that is really a metal, or make a real gap far too wide: in one of our tests three times the measured one.", "The onsets share the error of HSE06's gap. In our tests on 44 magnetic insulators of 3d metals, HSE06 missed the measured gap, mostly an edge of absorption, by 0.7 eV on average, and was usually too wide.", "Coordinates of k are in the reciprocal axes of the conventional cell.", "The remaining notes are on the crystal's structure and ground state.", "Without a U, the gap in r²SCAN+rVV10 of a compound with moments on an open d shell can be several times too narrow.", "r²SCAN+rVV10 can choose the wrong magnetic order, or give one to a crystal that really has none."], "caution": "The crystal's structure or ground state is in some doubt; see the notes after the results.", "values": {"refractive_index_at_long_wavelengths": 1.7, "electronic_permittivity": 2.9, "refractive_index_at_589_nm": 1.73, "refractive_index_at_589_nm_by_polarisation": {"at 22° from a": 1.64, "at 62° from c": 1.72, "at 32° from b": 1.82}, "birefringence_at_long_wavelengths": 0.162, "birefringence_at_589_nm": 0.177, "abbe_number": 36, "onset_of_direct_absorption_at_1_per_μm_eV": 5.11, "onset_above_band_gap_eV": 0.15, "onset_of_direct_absorption_at_10_per_μm_eV": 5.43, "direct_absorption_at_589_nm_per_μm": 0, "efficiency_of_an_ideal_solar_cell_0.5_μm_thick_by_direct_absorption_percent": 0.0}, "structure": {"cell": {"a": 8.449, "b": 9.304, "c": 10.256, "alpha": 70.46, "beta": 67.9, "gamma": 87.84}, "sites": [["Ni", "1a", 0, 0, 0], ["C", "2i", 0.0742, 0.2716, 0.0995], ["C", "2i", 0.1108, 0.2838, 0.7081], ["C", "2i", 0.1263, 0.0751, 0.6581], ["C", "2i", 0.1969, 0.1918, 0.5236], ["C", "2i", 0.2506, 0.478, 0.448], ["C", "2i", 0.2611, 0.8613, 0.4173], ["C", "2i", 0.3137, 0.8055, 0.9361], ["C", "2i", 0.2982, 0.9365, 0.2536], ["C", "2i", 0.3729, 0.8526, 0.4817], ["C", "2i", 0.3842, 0.0464, 0.876], ["C", "2i", 0.4366, 0.4851, 0.352], ["C", "2i", 0.4989, 0.5312, 0.2032], ["C", "2i", 0.4893, 0.8282, 0.8692], ["N", "2i", 0.0708, 0.1864, 0.0377], ["N", "2i", 0.0726, 0.1337, 0.7722], ["N", "2i", 0.1856, 0.3239, 0.5569], ["N", "2i", 0.2501, 0.9427, 0.9399], ["N", "2i", 0.4684, 0.0181, 0.1679], ["H", "2i", 0.0898, 0.3654, 0.7657], ["H", "2i", 0.112, 0.954, 0.68], ["H", "2i", 0.1291, 0.811, 0.4853], ["H", "2i", 0.1749, 0.5121, 0.3783], ["H", "2i", 0.2307, 0.5546, 0.5124], ["H", "2i", 0.2533, 0.1939, 0.4097], ["H", "2i", 0.2054, 0.0179, 0.2357], ["H", "2i", 0.2301, 0.7008, 0.9812], ["H", "2i", 0.2841, 0.8515, 0.2052], ["H", "2i", 0.3341, 0.7959, 0.6018], ["H", "2i", 0.3796, 0.1671, 0.8593], ["H", "2i", 0.4152, 0.566, 0.1421], ["H", "2i", 0.3652, 0.4648, 0.8622], ["H", "2i", 0.4135, 0.2491, 0.1521], ["H", "2i", 0.5053, 0.9025, 0.4188], ["H", "2i", 0.5212, 0.4467, 0.412], ["S", "2i", 0.0804, 0.3858, 0.1881]], "relaxed_in": "r²SCAN+rVV10", "starting_structure": "a measured one from the Crystallography Open Database"}, "ground_state": {"method": "r²SCAN+rVV10", "program": "dft", "energy_above_hull_meV_per_atom": 226, "magnetic_order": "ferromagnetic", "kind_of_order_is_decided_in_this_method": false}, "notes_on_the_results": {"notes": ["Every transition is moved up by 1.49 eV, which makes the least direct gap 4.97 eV, as in HSE06. That is also its band gap, to within 0.02 eV.", "The transition across r²SCAN+rVV10's least direct gap, at the zone-boundary point k = (0.5, 0.5, 0.5), is forbidden or nearly so: its Kane energy 2|p|²/m is under 0.01 eV. The first transition at that point whose mean Kane energy is 1 eV or more lies 1.72 eV higher.", "Some polarisation reaches 1 per μm at 5.08 eV, and at 5.39 eV all of them do, a spread of 0.31 eV. The first polarisation lies at 47° from c and the last at 37° from a, 68° apart. In between, the strongest absorption falls back to 0.51 per μm, at 5.34 eV.", "Up to 12 eV, the mean ε₂, smoothed by 0.1 eV, has peaks of 0.39 at 5.5 eV, 5.3 at 7.2 eV and 1.3 at 9.9 eV.", "The remaining notes are on the crystal's structure and ground state.", "Its volume ends 7% smaller than in the measured structure from which it began. The calculation leaves out thermal and zero-point expansion.", "The magnetic order is undecided, since the lowest states are too close to rank with confidence. The spins lie 8.4 Å or more apart and hardly couple, so they would be paramagnetic at all but the lowest temperatures."]}, "run_times": {"this_property": ["HSE06 single point with band energies (71 atoms, 8 k-points, bands at 4 k-points, spin-polarised): 35 s on 32 vCPUs (AMD EPYC).", "r²SCAN+rVV10 single point with independent-particle optics (71 atoms, 64 k-points, 284 bands, k·p interpolation between the k-points, spin-polarised): 5.7 min on 16 vCPUs (Intel Xeon).", "r²SCAN+rVV10 single point with independent-particle optics (71 atoms, 64 k-points, 1 k-point for the optics, 104 empty bands, spin-polarised): 5.2 min on 16 vCPUs (Intel Xeon).", "Together these used 3.2 vCPU-hours."]}}